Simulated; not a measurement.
{"formula": "ZrTa2Mn3", "space_group": "P4/mmm", "property": "magnetic moments under pressure", "method": {"name": "r²SCAN, from cells of slightly less and more volume with the shape and atoms relaxed, at 0 K", "program": "dft", "known_error": "In our tests of r²SCAN on three strongly magnetic metals, the net moment's fall with pressure was within 12% of the measured one in two of them, but three times too small in YFe₂, and in 29 crystals whose d ln m/d ln V was 1 or more, another meta-GGA found no magnetic order in half, and typically differed by a factor of two in the rest."}, "notes": ["The values leave out spin–orbit coupling."], "caution": "The crystal's structure or ground state is in some doubt; see the notes after the results.", "structure": {"cell": {"a": 3.079, "c": 9.31}, "sites": [["Zr", "1a", 0, 0, 0], ["Ta", "2g", 0, 0, 0.336], ["Mn", "1d", 0.5, 0.5, 0.5], ["Mn", "2h", 0.5, 0.5, 0.1796]], "relaxed_in": "r²SCAN", "starting_structure": "a calculated one from the Alexandria database"}, "values": {"log_moment_slope_with_log_volume": 12.4, "hydrostatic_bulk_modulus_GPa": 209}, "ground_state": {"method": "r²SCAN", "program": "dft", "energy_above_hull_meV_per_atom": 102, "magnetic_order": "ferromagnetic", "kind_of_order_is_decided_in_this_method": false}, "notes_on_the_results": {"notes": ["With 2% less and more volume (steps of 0.02 in ln V), and the shape and atoms relaxed, in the same magnetic order, the pressure changes by +4.38 and −4.00 GPa, which is a bulk modulus of 209 GPa. Each 1% of volume changes a by 0.33% and c by 0.34%.", "The integral of the spin density's size, which is 0.18 μB per atom, changes by −21.03% when squeezed and by +28.60% when stretched, so d ln m/d ln V is 12.41. The net moment changes by −0.056 and +0.075 μB per formula unit.", "The remaining notes are on the crystal's structure and ground state.", "The magnetic order is undecided, since the lowest states are too close to rank with confidence. DFT often gives a metal weak moments that the real one lacks, so this one's may not be real."]}, "run_times": {"this_property": ["r²SCAN relaxation in a fixed cell, 5 runs (6 atoms, 972 k-points, spin-polarised): from 10 s (1 step) to 22 s (4 steps) on 16 vCPUs (Intel Xeon), summing to 80 s."]}}